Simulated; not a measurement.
{"material": "amorphous SiO₂/largely crystalline HfO₂ with an oxide layer of 75% Lu and 25% Nb", "family": "dipole layers between amorphous silica and largely crystalline hafnia", "design": {"dopant": "Lu", "codopant": "Nb", "share": 25}, "added_cations_1e14_per_cm2": {"Lu": 5.44, "Nb": 1.81}, "method": "Learned potentials made this structure. NEP89 quenched the two films, and PET-MAD relaxed them, and then, with every mass set to 25 u, melted the middle of the stack at 5000 K, held it at 3200 K for 4.5 ps, cooled it to 1400 K in 9 ps and then to 100 K, and relaxed it. r²SCAN at 500 eV (PAW, Γ point, dipole correction) then relaxed it for up to 12 steps, towards 0.12 eV/Å. Atoms tagged 0 stayed where the potentials put them, and those tagged 2 moved as one body. The undoped stacks' and crystalline oxides' values were calculated beforehand in the DFT code, with the same PAW files. A threshold shift is the vacuum step of a blank, which is the same stack with a layer of HfO₂, less this stack's.", "check_against_measurements": "This method missed its check: for six elements, differences between mean shifts were 0.32 V off, where 0.25 was allowed and predicting no change gives 0.44. That supports a large change's direction, and not its size. The other quantities are unchecked. No measured shift was compared for Lu. No measured shift was compared for Nb.", "limits": "There is no silicon channel, gate metal or fixed charge, and the layer was put at the interface by hand. The potentials have no explicit long-range electrostatics. PET-MAD's energies favour large dipoles more than r²SCAN's do, so it probably exaggerates differences between layers. The slab's free faces can set its gap. The melt's height is fixed by an assumed volume for each oxide, which the added thickness mostly repeats.", "note": "This is one small glass. Its step scatters from glass to glass by 0.6 to 1.2 V, depending on the layer, so only the mean of many is a prediction. A state's shares are as the DFT code divides it among the atoms, and another division would give other shares.", "zero_of_the_shifts": "The blank only adds HfO₂ to HfO₂, which should shift nothing, yet its vacuum step lies 0.26 ± 0.05 V from that of the stack with no layer, for an unknown cause. So the zero of these shifts is unsure by about that much, and those from the blank were mostly more negative than the measured ones. This layer's mean shift is negative from the blank and positive from the stack with no layer, so the calculation doesn't show which way it moves a threshold.", "threshold_shift_of_all_cells_V": {"mean": -0.088, "standard_error": 0.078, "cells": 126, "mean_from_the_stack_with_no_layer": 0.186}, "r2SCAN": {"vacuum_step_hafnia_less_silica_eV": -1.402, "slab_gap_eV": 3.823, "highest_filled_state_shares": {"O": 0.84, "Si": 0.01, "Hf": 0.02, "Nb": 0.0, "Lu": 0.13}, "lowest_empty_state_shares": {"O": 0.34, "Si": 0.0, "Hf": 0.09, "Nb": 0.56, "Lu": 0.01}, "threshold_shift_V": 0.347, "largest_force_left_eV_per_angstrom": 0.464, "dopants": {"Lu": {"effective_coordination_number": 5.74, "oxygen_bond_angstrom": 2.198, "share_of_its_oxygens_on_Si": 0.08, "share_of_its_oxygens_on_Hf": 0.81}, "Nb": {"effective_coordination_number": 4.19, "oxygen_bond_angstrom": 1.886, "share_of_its_oxygens_on_Si": 0.0, "share_of_its_oxygens_on_Hf": 0.78}}, "Si_O_Si_bridges": 46, "oxygens_on_one_Si": 4, "O_O_bonds": 0}, "structure_from_the_learned_potentials": {"cell_angstrom": [10.5, 10.5, 29.0], "elements": "O Si O O O Si Si Si Si O O Si O O Si O O Si O O O Si O O O O O Si Si Si O O O O O Si O Si O Si O O O Si Si O O O Si Si O O Si O Si O O O O O O Si O O Si O O O O O O Si Hf O O Hf O Hf O Hf O O Hf O Hf O O O O O Hf Hf Hf O O Hf O O O Hf O Hf O Hf O O O O Hf Hf Hf Hf O Hf O O O Hf O O O O O Hf O Hf O O O O Hf O O O O Hf O O O O O Hf O O O Nb O Lu Lu Nb O O O Lu O O Lu O O Lu O O O O O Lu", "tags": "0001011010000111101011011110001101000101110000011001111010000110010101112222112111222211111122212211222211112211122221122121221111122111212222111111111111111111111111", "positions_angstrom": [[9.705, 2.914, 5.131], [5.353, 4.503, 6.542], [2.316, 9.972, 5.655], [6.103, 3.794, 10.491], [0.91, 6.389, 7.471], [0.07, 6.928, 10.716], [5.083, 0.105, 11.584], [0.956, 6.766, 5.872], [1.749, 7.202, 12.902], [6.154, 0.969, 7.737], [7.594, 1.298, 5.569], [10.492, 2.656, 8.281], [0.578, 3.699, 7.186], [7.186, 8.658, 10.197], [4.901, 2.785, 10.874], [1.399, 7.25, 9.818], [2.029, 10.002, 10.119], [9.18, 1.547, 5.907], [5.16, 10.152, 10.022], [6.654, 5.392, 6.162], [1.511, 3.368, 11.478], [2.179, 9.917, 11.749], [1.204, 1.643, 8.659], [0.775, 0.036, 12.341], [7.211, 7.343, 12.568], [5.682, 1.647, 11.805], [1.942, 4.801, 9.33], [7.882, 5.614, 7.168], [3.874, 9.891, 6.192], [2.011, 6.292, 8.657], [0.326, 7.565, 12.151], [6.551, 6.248, 9.857], [5.508, 2.968, 6.024], [2.485, 5.814, 12.32], [10.183, 0.298, 5.558], [0.75, 9.684, 6.121], [4.953, 0.424, 5.489], [7.707, 7.341, 9.433], [9.308, 1.839, 7.506], [2.509, 4.177, 12.483], [10.023, 0.16, 10.065], [3.967, 3.628, 11.911], [0.666, 5.363, 5.049], [6.073, 1.426, 6.171], [3.725, 6.947, 6.354], [9.153, 5.271, 6.323], [5.13, 4.514, 8.163], [10.085, 3.376, 9.63], [0.771, 4.208, 10.343], [10.303, 4.247, 5.864], [4.221, 5.457, 5.897], [10.43, 5.364, 11.034], [0.882, 0.094, 9.128], [8.811, 9.423, 12.113], [6.332, 4.765, 9.246], [3.804, 10.355, 7.756], [8.852, 1.43, 12.266], [2.442, 7.147, 5.418], [4.506, 8.368, 6.117], [0.769, 9.697, 7.754], [0.193, 8.203, 5.655], [7.374, 8.742, 11.833], [6.177, 9.749, 12.402], [7.91, 7.113, 7.818], [4.909, 0.551, 8.706], [2.627, 8.491, 12.39], [7.689, 4.542, 8.389], [4.408, 1.972, 9.537], [3.37, 6.848, 7.951], [3.554, 0.263, 12.077], [9.226, 7.288, 9.956], [9.744, 0.196, 11.701], [1.019, 6.521, 23.513], [1.01, 2.518, 21.944], [1.019, 5.044, 22.129], [4.517, 1.267, 23.525], [10.045, 4.484, 16.237], [0.966, 7.478, 19.884], [2.768, 5.37, 23.945], [1.076, 2.182, 19.701], [2.946, 1.09, 19.807], [5.664, 1.6, 14.844], [6.266, 3.93, 22.419], [6.269, 0.118, 23.951], [1.015, 1.263, 23.524], [8.015, 10.297, 22.13], [6.225, 1.1, 19.979], [4.859, 0.953, 17.708], [6.284, 8.937, 20.31], [8.473, 2.127, 15.099], [2.7, 10.028, 18.492], [4.558, 2.32, 19.866], [8.017, 6.519, 23.515], [4.513, 7.767, 21.937], [1.017, 10.299, 22.123], [7.34, 1.948, 13.533], [2.766, 2.56, 23.899], [8.012, 2.52, 21.939], [4.49, 3.558, 18.272], [1.505, 3.872, 15.857], [6.269, 7.81, 23.892], [8.016, 1.268, 23.523], [4.518, 10.295, 22.136], [2.767, 3.928, 22.423], [9.779, 8.836, 20.23], [9.784, 3.636, 20.181], [2.736, 8.974, 20.28], [2.433, 5.408, 16.408], [6.266, 9.182, 22.42], [9.766, 9.184, 22.409], [8.046, 7.436, 19.88], [8.128, 3.942, 15.787], [7.732, 5.919, 15.264], [4.517, 6.514, 23.52], [2.76, 7.812, 23.89], [9.759, 2.564, 23.901], [8.012, 7.77, 21.93], [4.566, 7.55, 19.885], [6.128, 3.824, 16.365], [9.768, 5.375, 23.943], [4.516, 5.043, 22.13], [9.809, 1.151, 19.92], [9.767, 7.815, 23.88], [6.36, 10.119, 18.573], [4.513, 2.516, 21.94], [2.765, 9.181, 22.415], [2.759, 3.591, 20.298], [8.172, 3.566, 18.05], [9.728, 6.279, 20.104], [8.164, 6.161, 18.061], [9.824, 4.866, 18.546], [9.768, 0.12, 23.941], [6.267, 5.368, 23.943], [7.908, 8.751, 18.362], [1.066, 3.558, 18.154], [8.075, 2.199, 19.706], [2.762, 0.118, 23.944], [4.651, 6.434, 17.885], [8.016, 5.047, 22.128], [1.019, 7.769, 21.926], [6.264, 2.561, 23.894], [9.765, 3.932, 22.424], [6.339, 3.622, 20.221], [2.838, 6.47, 19.979], [0.846, 6.213, 18.224], [4.882, 2.324, 16.365], [7.15, 3.867, 13.68], [9.793, 10.077, 18.318], [1.131, 7.501, 16.409], [4.584, 7.763, 16.452], [3.08, 2.55, 16.103], [4.856, 6.8, 14.923], [2.035, 3.811, 13.959], [8.054, 7.665, 16.464], [4.549, 8.983, 18.443], [9.839, 8.624, 16.425], [2.791, 4.952, 18.528], [1.138, 0.799, 18.108], [2.972, 8.743, 16.469], [6.299, 4.851, 18.444], [6.251, 6.401, 19.967], [6.151, 8.78, 16.432], [1.46, 7.099, 14.434], [7.943, 0.821, 18.143], [1.15, 8.747, 18.333], [6.374, 5.89, 13.712]]}, "structure_after_r2SCAN": {"cell_angstrom": [10.5, 10.5, 29.0], "elements": "O Si O O O Si Si Si Si O O Si O O Si O O Si O O O Si O O O O O Si Si Si O O O O O Si O Si O Si O O O Si Si O O O Si Si O O Si O Si O O O O O O Si O O Si O O O O O O Si Hf O O Hf O Hf O Hf O O Hf O Hf O O O O O Hf Hf Hf O O Hf O O O Hf O Hf O Hf O O O O Hf Hf Hf Hf O Hf O O O Hf O O O O O Hf O Hf O O O O Hf O O O O Hf O O O O O Hf O O O Nb O Lu Lu Nb O O O Lu O O Lu O O Lu O O O O O Lu", "tags": "0001011010000111101011011110001101000101110000011001111010000110010101112222112111222211111122212211222211112211122221122121221111122111212222111111111111111111111111", "positions_angstrom": [[9.705, 2.914, 5.131], [5.353, 4.503, 6.542], [2.316, 9.972, 5.655], [6.212, 3.736, 10.434], [0.91, 6.389, 7.471], [0.134, 6.828, 10.823], [5.266, 0.007, 11.527], [0.956, 6.766, 5.872], [2.03, 7.122, 12.832], [6.154, 0.969, 7.737], [7.594, 1.298, 5.569], [10.492, 2.656, 8.281], [0.578, 3.699, 7.186], [7.421, 8.698, 10.154], [5.083, 2.674, 10.856], [1.4, 7.214, 9.854], [2.229, 10.038, 10.011], [9.18, 1.547, 5.907], [5.251, 10.078, 9.952], [6.654, 5.392, 6.162], [1.636, 3.3, 11.523], [2.421, 9.811, 11.618], [1.204, 1.643, 8.659], [1.03, -0.166, 12.3], [7.698, 7.34, 12.443], [5.893, 1.518, 11.693], [1.96, 4.798, 9.343], [7.882, 5.614, 7.168], [3.874, 9.891, 6.192], [2.011, 6.292, 8.657], [0.486, 7.433, 12.285], [6.563, 6.266, 9.852], [5.508, 2.968, 6.024], [2.622, 5.684, 12.272], [10.183, 0.298, 5.558], [0.75, 9.684, 6.121], [4.953, 0.424, 5.489], [7.788, 7.3, 9.448], [9.308, 1.839, 7.506], [2.738, 4.064, 12.459], [10.183, 0.017, 10.054], [4.134, 3.494, 11.863], [0.666, 5.363, 5.049], [6.073, 1.426, 6.171], [3.725, 6.947, 6.354], [9.153, 5.271, 6.323], [5.13, 4.514, 8.163], [10.15, 3.372, 9.654], [0.859, 4.151, 10.402], [10.303, 4.247, 5.864], [4.221, 5.457, 5.897], [10.531, 5.268, 11.184], [1.002, 0.079, 9.093], [8.912, 9.618, 12.191], [6.339, 4.771, 9.247], [3.804, 10.355, 7.756], [9.476, 1.566, 12.156], [2.442, 7.147, 5.418], [4.506, 8.368, 6.117], [0.769, 9.697, 7.754], [0.193, 8.203, 5.655], [7.59, 8.772, 11.788], [6.262, 9.546, 12.34], [7.91, 7.113, 7.818], [4.909, 0.551, 8.706], [2.844, 8.314, 12.069], [7.689, 4.542, 8.389], [4.446, 1.93, 9.536], [3.37, 6.848, 7.951], [3.746, 0.148, 12.072], [9.29, 7.1, 10.01], [10.047, 0.157, 11.669], [2.485, 6.546, 23.552], [2.477, 2.544, 21.984], [2.485, 5.07, 22.168], [5.983, 1.292, 23.564], [11.405, 4.641, 16.435], [2.424, 7.54, 19.914], [4.235, 5.396, 23.984], [2.518, 2.229, 19.75], [4.361, 1.121, 19.913], [6.839, 1.591, 14.959], [7.732, 3.956, 22.458], [7.735, 0.144, 23.99], [2.481, 1.289, 23.563], [9.481, 10.323, 22.169], [7.671, 1.142, 20.044], [6.179, 1.027, 17.835], [7.739, 8.994, 20.345], [9.574, 2.53, 14.925], [4.162, 10.103, 18.545], [5.975, 2.344, 19.922], [9.483, 6.545, 23.554], [5.98, 7.793, 21.976], [2.483, 10.324, 22.162], [8.235, 2.182, 13.55], [4.232, 2.586, 23.938], [9.478, 2.546, 21.978], [5.9, 3.605, 18.323], [2.767, 3.932, 15.939], [7.736, 7.836, 23.932], [9.482, 1.294, 23.562], [5.984, 10.321, 22.175], [4.233, 3.954, 22.462], [11.218, 8.887, 20.25], [11.246, 3.677, 20.244], [4.225, 9.013, 20.314], [3.725, 5.499, 16.345], [7.733, 9.207, 22.46], [11.232, 9.21, 22.448], [9.477, 7.506, 19.908], [9.52, 4.101, 16.027], [9.038, 5.894, 15.233], [5.984, 6.54, 23.559], [4.227, 7.838, 23.929], [11.225, 2.59, 23.94], [9.479, 7.795, 21.969], [5.991, 7.597, 19.917], [7.483, 3.882, 16.418], [11.234, 5.401, 23.982], [5.982, 5.069, 22.169], [11.256, 1.198, 19.956], [11.233, 7.841, 23.919], [7.786, 10.192, 18.638], [5.98, 2.542, 21.979], [4.232, 9.207, 22.454], [4.209, 3.644, 20.322], [9.575, 3.623, 18.16], [11.151, 6.347, 20.149], [9.57, 6.193, 18.06], [11.264, 4.942, 18.637], [11.234, 0.146, 23.98], [7.733, 5.394, 23.982], [9.29, 8.8, 18.354], [2.486, 3.604, 18.19], [9.522, 2.23, 19.776], [4.228, 0.144, 23.983], [6.048, 6.458, 17.954], [9.482, 5.073, 22.166], [2.485, 7.795, 21.965], [7.73, 2.587, 23.933], [11.231, 3.958, 22.463], [7.761, 3.657, 20.28], [4.283, 6.51, 20.024], [2.294, 6.267, 18.29], [6.196, 2.419, 16.472], [7.675, 3.918, 13.231], [11.245, 10.1, 18.345], [2.537, 7.531, 16.379], [5.973, 7.806, 16.5], [4.447, 2.73, 16.089], [5.994, 6.746, 15.042], [2.556, 3.706, 14.016], [9.471, 7.7, 16.442], [6.01, 9.016, 18.437], [11.249, 8.676, 16.536], [4.211, 5.026, 18.534], [2.604, 0.861, 18.148], [4.37, 8.784, 16.456], [7.697, 4.91, 18.552], [7.696, 6.462, 20.028], [7.57, 8.743, 16.323], [2.119, 7.17, 14.405], [9.372, 0.884, 18.186], [2.628, 8.799, 18.365], [7.474, 5.876, 13.805]]}, "run_times": ["melt and quench of 2 cells with the learned potential PET-MAD, 64 runs (166 atoms): 3,004 to 6,030 s each on 4 vCPUs (AMD EPYC).", "r²SCAN relaxation, 127 runs (166 atoms): 113 to 1,209 s each on 16 vCPUs (AMD EPYC, Intel Xeon).", "HSE06 single point, 4 runs (166 atoms): 428 to 587 s each on 16 vCPUs (AMD EPYC)."]}